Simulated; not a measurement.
{"formula": "Na2W4O13", "space_group": "P-1", "property": "orbital make-up of the electronic states", "method": {"name": "r²SCAN, with Löwdin's projections of the states", "program": "our DFT code", "known_error": "In our tests on 61 crystals, our DFT code and VASP agreed within 0.05 eV on a centre and 1 point on a share nine times in ten, but another choice of orbitals often changes a share by 10 to 60% of itself, and typically moves a centre by 0.1 eV, or by 0.3 for an early metal's d and 0.7 for a metal's p."}, "notes": ["Our DFT code projects the states on free atoms' orbitals, made orthogonal by Löwdin's method, and our own script averages over energy, so counts and shares are approximate.", "A shell's centre is the mean energy of the middle 80% of its filled states, over all its element's atoms, and its marks are the means around their 10% and 90% points. Its count includes its share of the bonds, so a formally empty shell has one too.", "What a shell has below the lowest energy that is counted, as in the 2s bands of N, O and F, is left out, so its count can be short.", "Energies are from the valence-band top, and states are counted down to −12 eV. A shell may have gaps between its marks, so its centre is a mean and needn't be a level. Weight in a distant band can pull a mark far out, and the centre too.", "The shares of the highest filled and the lowest empty state are means over any states that are degenerate with them. Those within 0.3 eV can differ, since a flatter band nearby can outweigh that state.", "The rest of the states lies in shells that aren't named, such as most elements' outer s, or in no orbital, as between the atoms. Most metals' empty p shells aren't projected on, so their neighbours' counts and shares take in part of that weight.", "These states are calculated without spin–orbit coupling, which would split W 5d.", "The remaining notes are on the crystal's structure and ground state.", "The gap in r²SCAN is typically 20 to 30% too narrow, by our tests."], "structure": {"cell": {"a": 3.865, "b": 8.297, "c": 8.421, "alpha": 95.21, "beta": 103.02, "gamma": 90.48}, "sites": [["Na", "2i", 0.291, 0.8121, 0.5763], ["W", "2i", 0.0313, 0.8664, 0.174], ["W", "2i", 0.1529, 0.4744, 0.196], ["O", "1a", 0, 0, 0], ["O", "2i", 0.0018, 0.6549, 0.0037], ["O", "2i", 0.1527, 0.6869, 0.3077], ["O", "2i", 0.1597, 0.0071, 0.3452], ["O", "2i", 0.1812, 0.3439, 0.3481], ["O", "2i", 0.392, 0.5128, 0.8135], ["O", "2i", 0.4361, 0.1443, 0.8427]], "relaxed_in": "r²SCAN", "starting_structure": "a calculated one from the Open Quantum Materials Database"}, "values": {"filled_shells": {"W 5d": {"electrons_per_atom": 3.1, "centre_eV": -4.24, "lower_mark_eV": -6.0, "upper_mark_eV": -2.5}, "O 2p": {"electrons_per_atom": 4.8, "centre_eV": -2.57, "lower_mark_eV": -5.3, "upper_mark_eV": -0.7}}, "shares_within_0.3_eV_of_the_valence_band_top_percent": {"O 2p": 99, "the rest": 1}, "shares_within_0.3_eV_of_the_conduction_band_bottom_percent": {"W 5d": 77, "O 2p": 21, "the rest": 2}, "shares_of_the_highest_filled_state_percent": {"O 2p": 99, "the rest": 1}, "shares_of_the_lowest_empty_state_percent": {"W 5d": 79, "O 2p": 20, "the rest": 2}}, "ground_state": {"method": "r²SCAN", "program": "our DFT code", "energy_above_hull_meV_per_atom": 0, "magnetic_order": "none"}, "run_times": {"this_property": ["Our DFT code, r²SCAN single point with density of states (19 atoms, 63 k-points, 735-point k-mesh for the density of states): 2.0 min on 16 vCPUs (Intel Xeon)."]}}